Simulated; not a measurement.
{"formula": "CeVO4", "space_group": "I4_1/amd", "property": "a calculation that gave no result", "of": "relaxed structure and ground state", "method": {"name": "LAK", "program": "VASP 6.6.1", "in_general": "The crystal is relaxed with density functional theory in VASP, a plane-wave PAW code, using LAK, a meta-GGA functional, with spin. DFT starts from a learned potential's guess (PET-MAD or PET-OMat) where that lies near the starting structure, and from the starting structure too where the guess goes far. A few collinear magnetic orders are tried wherever a moment survives, and the relaxation keeps the starting symmetry unless such an order lowers it. All this is at 0 K, for perfectly ordered crystals, without zero-point energy, spin–orbit coupling, a Hubbard U or long-range dispersion forces. VASP gives the energies, forces and stresses, and our own optimiser moves the atoms and the cell, with the stress corrected for the finite cutoff."}, "notes": ["Its times may leave out other runs that it had begun."], "structure": {"relaxed_in": null, "starting_structure": "a measured one from the Crystallography Open Database", "before_relaxation": {"space_group": "I4_1/amd", "origin_choice": 2, "cell": {"a": 7.383, "c": 6.485}, "sites": [["Ce", "4a", 0, 0.75, 0.125], ["V", "4b", 0, 0.25, 0.375], ["O", "16h", 0, 0.0717, 0.2066]]}}, "notes_on_the_results": {"notes": ["It was stopped before it finished."]}, "run_times": {"this_calculation": ["VASP, LAK single point, 9 runs (light settings): from 5.0 min (12 atoms, 72 k-points) to 61 min (24 atoms, 36 k-points, spin-polarised) on 4 vCPUs (AMD EPYC), summing to 2.8 h.", "VASP, LAK single point, 3 runs (spin-polarised): from 8.2 min (12 atoms, 256 k-points) to 2.7 h (24 atoms, 64 k-points, light settings) on 16 vCPUs, summing to 3.3 h.", "The learned potential PET-OMat, finite-difference Hessian to precondition DFT's relaxation, 3 runs: from 10 s (12 atoms) to 13 s (24 atoms) on 4 vCPUs, summing to 35 s.", "VASP, LAK relaxation, 2 runs (spin-polarised, 4 steps): 45 min (12 atoms, 5×5×5 k-mesh) and 48 min (24 atoms, 30 k-points) on 16 vCPUs.", "VASP, LAK relaxation (24 atoms, 63 k-points, spin-polarised, 4 steps): 51 min on 32 vCPUs (Intel Xeon).", "VASP, LAK single point, unfinished (24 atoms, 128 k-points, spin-polarised): 6.0 h on 16 vCPUs (AMD EPYC).", "Together these used 212 vCPU-hours."]}}